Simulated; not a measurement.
{"material": "Ag on GaP(001)", "family": "semiconductors under one contact", "design": {"semiconductor": "GaP", "face": "(001)", "contact": "Ag"}, "name": "Ag on GaP(001)", "semiconductor": "GaP", "semiconductor_face": "(001)", "contact": "Ag", "contact_structure": "fcc", "contact_space_group": "Fm-3m", "spin": "none, so any magnetic order is left out", "terminating_element": null, "segregated_element": null, "method": "Periodic cells of alternating semiconductor and contact, each with two interfaces and its own orientation of the contact, which takes the strain. The learned potential PET-MAD chose each cell's endings and arrangement. Our DFT code then relaxed all but the semiconductor's middle in r²SCAN (PAW, 480 eV). A barrier joins r²SCAN's Fermi level to the bulk's HSE06 band edges through the electrostatic potential in that middle, with spin–orbit coupling in the valence edge. It and the interface energy are means of the cell's two interfaces. The interface energy is against the bulk semiconductor and the strained contact, whose strain energy is the learned potential's, at the chemical potentials given, which are in the middle of any range that is left free, and against the pure element for any added atoms. That with no reservoir has each cell at the potentials that favour it least, of those that the two crystals allow. A relaxation has settled once its forces are under 0.12 eV/Å and the next step promises under 0.03 eV, or once they are under 0.35 eV/Å and two steps have gained under 0.03 eV.", "check_against_measurements": {"summary": "The calculated electron barriers were compared with 84 published values, for cleanly laid metals and a few silicides on 16 semiconductors, and their difference between two semiconductors under one contact was 0.42 eV off (root mean square), or 0.38 eV without two partly finished cases. Diamond, SiC, GaN and ZnO were then set aside, as their barriers had been 0.6 to 1.2 eV off in separate checks of changing the contact, and on the other eleven it was 0.30 eV off, against 0.58 eV for predicting none, with barriers that were 0.16 eV too low on average, and nearly 0.4 eV on ZnS, ZnTe and CdTe. The difference between two contacts on one III–V crystal was worse than predicting none, and so was that between two nitrides or other such compounds on Si or Ge. On Ge, counting a later comparison, six of the seven contacts that were calculated under 0.35 eV measure 0.49 to 0.60. The ordered alloys, InAs, GaSb, AlSb, AlP, BP, BAs, BeTe, CdSe, the polar faces of CdS, compound contacts on any of these but Si and Ge, hole barriers, interface energies and the effect of changing the face are unchecked.", "properties": {"electron barrier": {"bar": "missed, with an error in a change of 0.42 eV, against a bar of 0.40 and 1.50 for predicting no change, once two partly finished cases are counted", "least_change_taken_as_resolved": "0.45 eV"}}, "failed": {"a barrier's change between two contacts on one III–V crystal": "an error in a change of 0.22 eV, against a bar of 0.40 and 0.17 for predicting no change", "a barrier's change between two nitrides or other such compounds on Si or Ge": "an error in a change of 0.36 eV, against a bar of 0.40 and 0.26 for predicting no change"}}, "notes": ["every interface is clean and at 0 K; the search lets the outer 3 to 4 Å of each crystal mix, which for a reactive metal can take up most or all of the contact, as that may be only 11 Å thick", "the search is short and can miss the lowest arrangement, and the barriers have no image lowering or band bending", "the k-mesh is shifted to leave out the zone's centre, so states at a band's very edge aren't sampled; a negative barrier means that the Fermi level lies in the band, and its size is rough", "VASP supplied the band edges' small steps from the k-mesh to the true extrema, and the spin–orbit shift"], "caution": "Some of these results are doubtful; see the notes after them.", "electron_barrier_eV": 1.43, "hole_barrier_eV": 0.81, "hse06_band_gap_eV": 2.23, "interface_energy_J_per_m2": 1.05, "interface_energy_with_no_reservoir_J_per_m2": 1.17, "values_are": "means over the cells", "cells_without_a_result": 0, "barrier_standard_error_eV": 0.07, "barrier_standard_error_is": "from the 0.14 eV by which such a contact's cells usually scatter", "chemical_potentials_against_the_elements_eV": {"Ga": -0.53, "P": -0.53, "Ag": 0.0}, "cells": [{"contact_face": "(111)", "contact_strains_percent": [4.4, -2.5], "area_angstrom2": 89.1, "formula": "Ag72Ga48P48", "electron_barrier_eV": 1.37, "hole_barrier_eV": 0.87, "interface_energy_J_per_m2": 1.04, "k_mesh": [4, 4, 1], "largest_force_eV_per_angstrom": 0.026, "relaxation_settled": true, "thickest_mixed_layer_angstrom": 0.0, "contact_atoms": 72, "contact_atoms_over_3.6_angstrom_from_the_semiconductors": 48, "structure_from_the_learned_potential": {"lattice_angstrom": [[3.854, 7.707, 0.0], [-7.707, 7.707, 0.0], [2.312, 1.265, 36.459]], "species": ["Ag", "Ag", "Ag", "Ag", "Ag", "Ag", "Ag", "Ag", "Ag", "Ag", "Ag", "Ag", "Ag", "Ag", "Ag", "Ag", "Ag", "Ag", "Ag", "Ag", "Ag", "Ag", "Ag", "Ag", "P", "P", "P", "P", "P", "P", "Ga", "Ga", "Ga", "Ga", "Ga", "Ga", "P", "P", "P", "P", "P", "P", "Ga", "Ga", "Ga", "Ga", "Ga", "Ga", "P", "P", "P", "P", "P", "P", "Ga", "Ga", "Ga", "Ga", "Ga", "Ga", "P", "P", "P", "P", "P", "P", "Ga", "Ga", "Ga", "Ga", "Ga", "Ga", "P", "P", "P", "P", "P", "P", "Ga", "Ga", "Ga", "Ga", "Ga", "Ga", "P", "P", "P", "P", "P", "P", "Ga", "Ga", "Ga", "Ga", "Ga", "Ga", "P", "P", "P", "P", "P", "P", "Ga", "Ga", "Ga", "Ga", "Ga", "Ga", "P", "P", "P", "P", "P", "P", "Ga", "Ga", "Ga", "Ga", "Ga", "Ga", "Ag", "Ag", "Ag", "Ag", "Ag", "Ag", "Ag", "Ag", "Ag", "Ag", "Ag", "Ag", "Ag", "Ag", "Ag", "Ag", "Ag", "Ag", "Ag", "Ag", "Ag", "Ag", "Ag", "Ag", "Ag", "Ag", "Ag", "Ag", "Ag", "Ag", "Ag", "Ag", "Ag", "Ag", "Ag", "Ag", "Ag", "Ag", "Ag", "Ag", "Ag", "Ag", "Ag", "Ag", "Ag", "Ag", "Ag", "Ag"], "cartesian_positions_angstrom": [[-4.29, 12.497, -14.72], [0.515, 4.777, -14.726], [-0.779, 2.186, -14.686], [-2.664, 9.936, -14.688], [-3.982, 7.415, -14.683], [-5.58, 9.915, -14.69], [-1.078, 7.342, -14.671], [-2.379, 4.791, -14.665], [0.214, 9.978, -14.619], [-1.365, 12.512, -14.61], [1.815, 7.324, -14.601], [-6.855, 7.364, -14.594], [-0.985, 3.845, -12.428], [-2.845, 11.615, -12.41], [-2.58, 6.494, -12.381], [-1.264, 8.964, -12.379], [1.935, 3.888, -12.422], [-4.148, 9.074, -12.298], [0.625, 1.332, -12.279], [-4.447, 14.123, -12.263], [0.317, 6.383, -12.278], [1.626, 8.912, -12.275], [-5.444, 6.567, -12.265], [-3.835, 3.843, -12.016], [-3.874, 5.754, -10.345], [0.022, 9.638, -10.327], [0.004, 2.712, -10.155], [-3.863, 12.695, -10.15], [-0.01, 5.018, -10.129], [-3.842, 10.39, -10.129], [-1.896, 13.396, -8.911], [-1.992, 5.692, -8.902], [-1.959, 2.017, -8.901], [-1.861, 9.726, -8.896], [-5.779, 9.819, -8.816], [1.922, 5.594, -8.812], [-5.807, 7.728, -7.65], [1.957, 7.682, -7.644], [-1.927, 7.707, -7.613], [-1.984, 3.849, -7.424], [-1.865, 11.568, -7.422], [-5.779, 11.558, -7.283], [0.004, -0.0, -6.187], [-0.055, 3.855, -6.074], [0.008, 7.708, -6.201], [-3.85, 3.855, -6.058], [-3.86, 7.707, -6.201], [-3.794, 11.562, -6.074], [0.0, 1.927, -4.769], [0.0, 5.781, -4.769], [0.0, 9.634, -4.769], [-3.854, 5.781, -4.769], [-3.854, 9.634, -4.769], [-3.854, 13.488, -4.769], [-5.781, 5.781, -3.406], [-5.781, 9.634, -3.406], [1.927, 5.781, -3.406], [-1.927, 1.927, -3.406], [-1.927, 5.781, -3.406], [-1.927, 9.634, -3.406], [-5.781, 7.708, -2.044], [1.927, 3.854, -2.044], [1.927, 7.708, -2.044], [-1.927, 3.854, -2.044], [-1.927, 7.708, -2.044], [-1.927, 11.561, -2.044], [-3.854, 3.854, -0.681], [-3.854, 7.708, -0.681], [-3.854, 11.561, -0.681], [0.0, 0.0, -0.681], [0.0, 3.854, -0.681], [0.0, 7.708, -0.681], [-3.854, 5.781, 0.681], [-3.854, 9.634, 0.681], [-3.854, 13.488, 0.681], [0.0, 1.927, 0.681], [0.0, 5.781, 0.681], [0.0, 9.634, 0.681], [1.927, 9.634, 2.044], [-1.927, 5.781, 2.044], [-1.927, 9.634, 2.044], [-5.781, 5.781, 2.044], [-5.781, 9.634, 2.044], [1.927, 5.781, 2.044], [-1.927, 3.854, 3.406], [-1.927, 7.708, 3.406], [-1.927, 11.561, 3.406], [-5.781, 7.708, 3.406], [1.927, 3.854, 3.406], [1.927, 7.708, 3.406], [0.0, 0.0, 4.769], [0.0, 3.854, 4.769], [0.0, 7.708, 4.769], [-3.854, 3.854, 4.769], [-3.854, 7.708, 4.769], [-3.854, 11.561, 4.769], [-0.003, 1.926, 6.11], [0.006, 5.778, 6.157], [-0.002, 9.633, 6.104], [-3.86, 5.783, 6.157], [-3.855, 9.633, 6.11], [-3.855, 13.487, 6.162], [-1.923, 9.632, 7.447], [1.92, 9.634, 7.448], [-5.782, 9.632, 7.452], [-1.926, 5.782, 7.522], [-5.782, 5.794, 7.545], [1.929, 5.77, 7.546], [-1.923, 11.529, 8.873], [-1.937, 3.826, 8.868], [-1.922, 7.734, 8.874], [1.923, 7.737, 8.882], [-5.789, 7.754, 8.903], [-5.775, 11.511, 8.9], [-0.025, 3.318, 10.161], [-3.836, 8.245, 10.167], [-0.005, 11.063, 10.171], [0.002, 8.222, 10.172], [-3.824, 11.025, 10.189], [-0.029, 0.546, 10.198], [-1.62, 12.18, 12.239], [1.663, 7.098, 12.249], [-2.568, 4.516, 12.29], [-1.248, 7.045, 12.305], [-2.941, 9.6, 12.313], [-0.878, 1.968, 12.327], [-5.759, 9.637, 12.345], [0.015, 9.639, 12.335], [-4.504, 12.264, 12.384], [-3.157, 14.724, 12.399], [0.32, 4.601, 12.396], [-4.135, 6.963, 12.409], [1.458, 8.78, 14.67], [-1.457, 8.762, 14.67], [-0.163, 11.317, 14.683], [-3.047, 11.291, 14.689], [-1.124, 3.619, 14.711], [1.767, 3.606, 14.724], [3.034, 6.191, 14.724], [0.179, 6.213, 14.718], [-2.687, 6.158, 14.729], [-5.611, 6.134, 14.73], [-4.343, 8.723, 14.731], [0.492, 1.042, 14.738], [2.863, 7.866, 17.068], [-3.232, 12.976, 17.06], [-1.62, 10.416, 17.054], [-0.023, 7.869, 17.048], [1.59, 5.283, 17.074], [-4.513, 10.406, 17.07], [-2.9, 7.844, 17.072], [-1.284, 5.286, 17.085], [0.308, 2.71, 17.093], [-5.795, 7.834, 17.084], [-4.177, 5.272, 17.074], [-2.577, 2.719, 17.073], [1.403, 6.968, 19.412], [-4.691, 12.077, 19.415], [-3.087, 9.519, 19.423], [-1.475, 6.969, 19.451], [0.132, 4.39, 19.437], [-5.964, 9.496, 19.459], [-4.357, 6.957, 19.451], [-2.747, 4.399, 19.444], [-1.144, 1.823, 19.479], [-3.415, 14.666, 19.419], [-1.792, 12.083, 19.411], [-0.184, 9.531, 19.415]]}, "structure_relaxed_in_r2scan": {"lattice_angstrom": [[3.854, 7.707, 0.0], [-7.707, 7.707, 0.0], [2.342, 1.201, 36.4]], "species": ["Ag", "Ag", "Ag", "Ag", "Ag", "Ag", "Ag", "Ag", "Ag", "Ag", "Ag", "Ag", "Ag", "Ag", "Ag", "Ag", "Ag", "Ag", "Ag", "Ag", "Ag", "Ag", "Ag", "Ag", "P", "P", "P", "P", "P", "P", "Ga", "Ga", "Ga", "Ga", "Ga", "Ga", "P", "P", "P", "P", "P", "P", "Ga", "Ga", "Ga", "Ga", "Ga", "Ga", "P", "P", "P", "P", "P", "P", "Ga", "Ga", "Ga", "Ga", "Ga", "Ga", "P", "P", "P", "P", "P", "P", "Ga", "Ga", "Ga", "Ga", "Ga", "Ga", "P", "P", "P", "P", "P", "P", "Ga", "Ga", "Ga", "Ga", "Ga", "Ga", "P", "P", "P", "P", "P", "P", "Ga", "Ga", "Ga", "Ga", "Ga", "Ga", "P", "P", "P", "P", "P", "P", "Ga", "Ga", "Ga", "Ga", "Ga", "Ga", "P", "P", "P", "P", "P", "P", "Ga", "Ga", "Ga", "Ga", "Ga", "Ga", "Ag", "Ag", "Ag", "Ag", "Ag", "Ag", "Ag", "Ag", "Ag", "Ag", "Ag", "Ag", "Ag", "Ag", "Ag", "Ag", "Ag", "Ag", "Ag", "Ag", "Ag", "Ag", "Ag", "Ag", "Ag", "Ag", "Ag", "Ag", "Ag", "Ag", "Ag", "Ag", "Ag", "Ag", "Ag", "Ag", "Ag", "Ag", "Ag", "Ag", "Ag", "Ag", "Ag", "Ag", "Ag", "Ag", "Ag", "Ag"], "cartesian_positions_angstrom": [[-4.3, 12.504, -14.71], [0.503, 4.783, -14.715], [-0.792, 2.198, -14.682], [-2.672, 9.965, -14.682], [-3.986, 7.436, -14.678], [-5.596, 9.935, -14.682], [-1.079, 7.349, -14.669], [-2.387, 4.811, -14.65], [0.207, 10.006, -14.605], [-1.366, 12.533, -14.597], [1.806, 7.31, -14.618], [-6.861, 7.375, -14.602], [-1.011, 3.841, -12.423], [-2.84, 11.64, -12.409], [-2.582, 6.511, -12.375], [-1.275, 8.972, -12.388], [1.928, 3.899, -12.423], [-4.164, 9.107, -12.313], [0.615, 1.336, -12.284], [-4.451, 14.132, -12.269], [0.31, 6.376, -12.284], [1.614, 8.896, -12.305], [-5.447, 6.598, -12.26], [-3.845, 3.85, -12.027], [-3.862, 5.77, -10.343], [0.026, 9.617, -10.329], [0.01, 2.702, -10.13], [-3.851, 12.688, -10.133], [-0.003, 5.004, -10.115], [-3.839, 10.387, -10.106], [-1.882, 13.402, -8.913], [-1.986, 5.693, -8.902], [-1.959, 2.001, -8.907], [-1.856, 9.709, -8.898], [-5.771, 9.802, -8.805], [1.928, 5.601, -8.809], [-5.802, 7.722, -7.631], [1.955, 7.68, -7.628], [-1.924, 7.701, -7.601], [-1.984, 3.844, -7.431], [-1.86, 11.565, -7.431], [-5.776, 11.558, -7.289], [0.003, -0.002, -6.184], [-0.056, 3.854, -6.085], [0.008, 7.706, -6.199], [-3.85, 3.854, -6.068], [-3.857, 7.705, -6.199], [-3.789, 11.56, -6.085], [0.0, 1.927, -4.769], [0.0, 5.781, -4.769], [0.0, 9.634, -4.769], [-3.854, 5.781, -4.769], [-3.854, 9.634, -4.769], [-3.854, 13.488, -4.769], [-5.781, 5.781, -3.406], [-5.781, 9.634, -3.406], [1.927, 5.781, -3.406], [-1.927, 1.927, -3.406], [-1.927, 5.781, -3.406], [-1.927, 9.634, -3.406], [-5.781, 7.708, -2.044], [1.927, 3.854, -2.044], [1.927, 7.708, -2.044], [-1.927, 3.854, -2.044], [-1.927, 7.708, -2.044], [-1.927, 11.561, -2.044], [-3.854, 3.854, -0.681], [-3.854, 7.708, -0.681], [-3.854, 11.561, -0.681], [0.0, 0.0, -0.681], [0.0, 3.854, -0.681], [0.0, 7.708, -0.681], [-3.854, 5.781, 0.681], [-3.854, 9.634, 0.681], [-3.854, 13.488, 0.681], [0.0, 1.927, 0.681], [0.0, 5.781, 0.681], [0.0, 9.634, 0.681], [1.927, 9.634, 2.044], [-1.927, 5.781, 2.044], [-1.927, 9.634, 2.044], [-5.781, 5.781, 2.044], [-5.781, 9.634, 2.044], [1.927, 5.781, 2.044], [-1.927, 3.854, 3.406], [-1.927, 7.708, 3.406], [-1.927, 11.561, 3.406], [-5.781, 7.708, 3.406], [1.927, 3.854, 3.406], [1.927, 7.708, 3.406], [0.0, 0.0, 4.769], [0.0, 3.854, 4.769], [0.0, 7.708, 4.769], [-3.854, 3.854, 4.769], [-3.854, 7.708, 4.769], [-3.854, 11.561, 4.769], [-0.003, 1.929, 6.117], [0.003, 5.779, 6.152], [-0.006, 9.635, 6.108], [-3.864, 5.788, 6.152], [-3.859, 9.634, 6.119], [-3.858, 13.49, 6.158], [-1.926, 9.635, 7.462], [1.913, 9.638, 7.456], [-5.787, 9.637, 7.475], [-1.932, 5.787, 7.516], [-5.788, 5.804, 7.54], [1.924, 5.768, 7.544], [-1.936, 11.548, 8.865], [-1.956, 3.841, 8.855], [-1.915, 7.729, 8.869], [1.921, 7.734, 8.869], [-5.796, 7.748, 8.912], [-5.786, 11.531, 8.906], [-0.046, 3.329, 10.161], [-3.834, 8.226, 10.178], [-0.021, 11.122, 10.189], [0.011, 8.166, 10.198], [-3.833, 11.059, 10.206], [-0.042, 0.546, 10.206], [-1.611, 12.185, 12.272], [1.662, 7.113, 12.275], [-2.559, 4.51, 12.324], [-1.242, 7.057, 12.327], [-2.941, 9.619, 12.305], [-0.872, 1.987, 12.323], [-5.748, 9.652, 12.371], [0.018, 9.656, 12.328], [-4.494, 12.286, 12.407], [-3.159, 14.756, 12.417], [0.33, 4.611, 12.406], [-4.129, 6.978, 12.426], [1.456, 8.785, 14.659], [-1.466, 8.755, 14.659], [-0.165, 11.304, 14.683], [-3.045, 11.284, 14.677], [-1.127, 3.615, 14.703], [1.766, 3.614, 14.716], [3.029, 6.193, 14.729], [0.181, 6.206, 14.727], [-2.686, 6.158, 14.728], [-5.62, 6.132, 14.723], [-4.353, 8.715, 14.722], [0.486, 1.052, 14.726], [2.865, 7.87, 17.043], [-3.234, 12.955, 17.038], [-1.618, 10.404, 17.027], [-0.02, 7.867, 17.032], [1.591, 5.272, 17.056], [-4.506, 10.396, 17.036], [-2.903, 7.831, 17.056], [-1.279, 5.278, 17.061], [0.309, 2.705, 17.073], [-5.798, 7.826, 17.053], [-4.172, 5.266, 17.05], [-2.577, 2.709, 17.054], [1.418, 6.937, 19.372], [-4.697, 12.04, 19.376], [-3.077, 9.493, 19.391], [-1.466, 6.935, 19.415], [0.134, 4.367, 19.402], [-5.957, 9.468, 19.416], [-4.36, 6.923, 19.417], [-2.733, 4.376, 19.405], [-1.141, 1.801, 19.449], [-3.407, 14.627, 19.37], [-1.785, 12.052, 19.367], [-0.181, 9.508, 19.386]]}}, {"contact_face": "(100)", "contact_strains_percent": [-1.1, -1.1], "area_angstrom2": 74.3, "formula": "Ag63Ga40P45", "electron_barrier_eV": 1.39, "hole_barrier_eV": 0.85, "interface_energy_J_per_m2": 1.13, "rough_electron_barriers_at_the_semiconductors_upper_and_lower_faces_from_the_field_in_its_middle_eV": [1.47, 1.3], "k_mesh": [4, 4, 1], "largest_force_eV_per_angstrom": 0.023, "relaxation_settled": true, "thickest_mixed_layer_angstrom": 0.0, "contact_atoms": 63, "contact_atoms_over_3.6_angstrom_from_the_semiconductors": 45, "structure_from_the_learned_potential": {"lattice_angstrom": [[3.854, 7.707, 0.0], [-7.707, 3.854, 0.0], [1.919, -5.132, 38.429]], "species": ["Ag", "Ag", "Ag", "Ag", "Ag", "Ag", "Ag", "Ag", "Ag", "Ag", "Ag", "Ag", "Ag", "Ag", "Ag", "Ag", "Ag", "Ag", "P", "P", "P", "P", "P", "Ga", "Ga", "Ga", "Ga", "Ga", "P", "P", "P", "P", "P", "Ga", "Ga", "Ga", "Ga", "Ga", "P", "P", "P", "P", "P", "Ga", "Ga", "Ga", "Ga", "Ga", "P", "P", "P", "P", "P", "Ga", "Ga", "Ga", "Ga", "Ga", "P", "P", "P", "P", "P", "Ga", "Ga", "Ga", "Ga", "Ga", "P", "P", "P", "P", "P", "Ga", "Ga", "Ga", "Ga", "Ga", "P", "P", "P", "P", "P", "Ga", "Ga", "Ga", "Ga", "Ga", "P", "P", "P", "P", "P", "Ga", "Ga", "Ga", "Ga", "Ga", "P", "P", "P", "P", "P", "Ag", "Ag", "Ag", "Ag", "Ag", "Ag", "Ag", "Ag", "Ag", "Ag", "Ag", "Ag", "Ag", "Ag", "Ag", "Ag", "Ag", "Ag", "Ag", "Ag", "Ag", "Ag", "Ag", "Ag", "Ag", "Ag", "Ag", "Ag", "Ag", "Ag", "Ag", "Ag", "Ag", "Ag", "Ag", "Ag", "Ag", "Ag", "Ag", "Ag", "Ag", "Ag", "Ag", "Ag", "Ag"], "cartesian_positions_angstrom": [[-2.558, 8.313, -14.425], [-5.131, 3.228, -14.426], [0.012, 7.059, -14.427], [0.008, 0.631, -14.428], [-2.53, 1.972, -14.39], [2.55, 5.717, -14.39], [-3.846, 5.772, -14.384], [1.292, 3.216, -14.315], [-1.277, 4.477, -14.313], [-0.613, 9.067, -12.45], [-3.216, 10.179, -12.449], [1.94, 7.696, -12.36], [0.636, 5.161, -12.253], [-0.624, 2.533, -12.253], [-1.883, 6.474, -12.278], [-5.813, 5.074, -12.281], [-4.489, 7.662, -12.158], [-3.207, 3.885, -12.152], [-3.855, 5.775, -10.462], [-0.009, 6.542, -10.138], [0.012, 1.161, -10.136], [-3.839, 10.441, -10.111], [-0.014, 8.824, -10.105], [-5.698, 5.685, -8.939], [-2.012, 5.875, -8.941], [1.927, 5.957, -8.825], [-1.925, 1.75, -8.827], [-1.927, 9.636, -8.822], [1.901, 3.865, -7.657], [-1.898, 3.84, -7.658], [-2.042, 7.712, -7.456], [-5.663, 3.848, -7.452], [1.929, 7.707, -7.292], [-0.076, 7.71, -6.094], [-3.755, 3.851, -6.134], [-3.947, 7.711, -6.134], [0.08, -0.002, -6.092], [0.002, 3.854, -6.202], [-3.854, 1.927, -4.769], [-3.854, 5.781, -4.769], [-3.854, 9.634, -4.769], [0.0, 1.927, -4.769], [0.0, 5.781, -4.769], [1.927, 5.781, -3.406], [-1.927, 1.927, -3.406], [-1.927, 5.781, -3.406], [-1.927, 9.634, -3.406], [-5.781, 5.781, -3.406], [1.927, 7.708, -2.044], [-1.927, 3.854, -2.044], [-1.927, 7.708, -2.044], [-5.781, 3.854, -2.044], [1.927, 3.854, -2.044], [-3.854, 7.708, -0.681], [0.0, 0.0, -0.681], [0.0, 3.854, -0.681], [0.0, 7.708, -0.681], [-3.854, 3.854, -0.681], [-3.854, 9.634, 0.681], [0.0, 1.927, 0.681], [0.0, 5.781, 0.681], [0.0, 9.634, 0.681], [-3.854, 5.781, 0.681], [-1.927, 5.781, 2.044], [-1.927, 9.634, 2.044], [-5.781, 5.781, 2.044], [1.927, 5.781, 2.044], [-1.927, 1.927, 2.044], [-1.927, 7.708, 3.406], [-5.781, 3.854, 3.406], [1.927, 3.854, 3.406], [1.927, 7.708, 3.406], [-1.927, 3.854, 3.406], [0.0, 3.854, 4.769], [0.0, 7.708, 4.769], [-3.854, 3.854, 4.769], [-3.854, 7.708, 4.769], [-3.854, 11.561, 4.769], [-0.022, 5.793, 6.136], [0.019, 9.621, 6.136], [-3.819, 5.776, 6.129], [-3.855, 9.634, 6.115], [-0.037, 1.93, 6.128], [-5.782, 5.782, 7.418], [-1.923, 9.54, 7.466], [1.922, 5.877, 7.467], [-1.935, 1.956, 7.563], [-1.919, 5.753, 7.563], [1.901, 3.909, 8.701], [-5.759, 3.799, 8.701], [-1.934, 7.658, 8.942], [1.929, 7.758, 8.944], [-1.928, 3.854, 9.01], [-3.983, 7.734, 10.154], [-7.582, 3.821, 10.154], [0.127, 3.904, 10.235], [-3.98, 3.802, 10.232], [-0.003, 7.708, 10.378], [0.795, 1.92, 11.429], [-4.655, 5.781, 11.428], [-3.854, 9.631, 11.504], [0.207, 5.743, 11.754], [-0.211, 9.672, 11.754], [-2.353, 9.21, 13.379], [2.35, 6.198, 13.375], [-2.419, 2.511, 13.534], [1.058, 3.698, 13.55], [-1.435, 5.191, 13.54], [-4.916, 4.004, 13.551], [-3.85, 6.655, 13.607], [-0.008, 1.047, 13.607], [0.0, 7.705, 13.635], [-4.541, 8.4, 15.643], [-1.963, 7.172, 15.643], [-3.167, 10.867, 15.645], [1.964, 8.242, 15.645], [-0.587, 9.678, 15.662], [0.589, 5.736, 15.663], [-5.782, 5.781, 15.669], [-0.701, 3.152, 15.683], [-3.154, 4.556, 15.683], [0.0, 7.705, 17.737], [2.563, 6.395, 17.77], [-2.563, 9.015, 17.768], [-1.289, 5.154, 17.768], [1.259, 3.837, 17.755], [-3.855, 6.457, 17.759], [-2.562, 2.551, 17.766], [0.004, 1.25, 17.757], [-5.111, 3.87, 17.751], [0.634, 5.779, 19.855], [-4.498, 8.351, 19.855], [-1.926, 7.076, 19.852], [-0.643, 3.197, 19.851], [-5.778, 5.778, 19.848], [-3.209, 4.5, 19.846], [1.927, 8.336, 19.844], [-3.203, 10.918, 19.849], [-0.634, 9.635, 19.844], [1.293, 3.859, 21.932], [-3.851, 6.422, 21.944], [-1.295, 5.125, 21.931], [0.006, 1.264, 21.945], [-5.139, 3.841, 21.942], [-2.573, 2.554, 21.937], [2.576, 6.43, 21.94], [-2.56, 9.005, 21.945], [-0.003, 7.721, 21.945]]}, "structure_relaxed_in_r2scan": {"lattice_angstrom": [[3.854, 7.707, 0.0], [-7.707, 3.854, 0.0], [1.913, -5.1, 38.371]], "species": ["Ag", "Ag", "Ag", "Ag", "Ag", "Ag", "Ag", "Ag", "Ag", "Ag", "Ag", "Ag", "Ag", "Ag", "Ag", "Ag", "Ag", "Ag", "P", "P", "P", "P", "P", "Ga", "Ga", "Ga", "Ga", "Ga", "P", "P", "P", "P", "P", "Ga", "Ga", "Ga", "Ga", "Ga", "P", "P", "P", "P", "P", "Ga", "Ga", "Ga", "Ga", "Ga", "P", "P", "P", "P", "P", "Ga", "Ga", "Ga", "Ga", "Ga", "P", "P", "P", "P", "P", "Ga", "Ga", "Ga", "Ga", "Ga", "P", "P", "P", "P", "P", "Ga", "Ga", "Ga", "Ga", "Ga", "P", "P", "P", "P", "P", "Ga", "Ga", "Ga", "Ga", "Ga", "P", "P", "P", "P", "P", "Ga", "Ga", "Ga", "Ga", "Ga", "P", "P", "P", "P", "P", "Ag", "Ag", "Ag", "Ag", "Ag", "Ag", "Ag", "Ag", "Ag", "Ag", "Ag", "Ag", "Ag", "Ag", "Ag", "Ag", "Ag", "Ag", "Ag", "Ag", "Ag", "Ag", "Ag", "Ag", "Ag", "Ag", "Ag", "Ag", "Ag", "Ag", "Ag", "Ag", "Ag", "Ag", "Ag", "Ag", "Ag", "Ag", "Ag", "Ag", "Ag", "Ag", "Ag", "Ag", "Ag"], "cartesian_positions_angstrom": [[-2.553, 8.304, -14.42], [-5.129, 3.226, -14.42], [0.02, 7.057, -14.413], [0.006, 0.614, -14.415], [-2.528, 1.953, -14.379], [2.549, 5.703, -14.378], [-3.84, 5.759, -14.367], [1.297, 3.196, -14.313], [-1.273, 4.476, -14.309], [-0.603, 9.091, -12.444], [-3.226, 10.147, -12.444], [1.942, 7.689, -12.366], [0.636, 5.143, -12.253], [-0.618, 2.534, -12.264], [-1.871, 6.501, -12.294], [-5.816, 5.031, -12.291], [-4.508, 7.625, -12.175], [-3.18, 3.913, -12.175], [-3.86, 5.768, -10.465], [-0.007, 6.561, -10.14], [0.006, 1.171, -10.128], [-3.826, 10.455, -10.094], [-0.028, 8.84, -10.083], [-5.698, 5.694, -8.939], [-2.012, 5.874, -8.949], [1.928, 5.959, -8.822], [-1.927, 1.756, -8.812], [-1.928, 9.642, -8.806], [1.9, 3.871, -7.647], [-1.9, 3.846, -7.647], [-2.043, 7.71, -7.455], [-5.668, 3.857, -7.447], [1.926, 7.707, -7.291], [-0.083, 7.708, -6.098], [-3.757, 3.853, -6.135], [-3.95, 7.709, -6.136], [0.08, -0.0, -6.096], [-0.0, 3.855, -6.201], [-3.854, 1.927, -4.769], [-3.854, 5.781, -4.769], [-3.854, 9.634, -4.769], [0.0, 1.927, -4.769], [0.0, 5.781, -4.769], [1.927, 5.781, -3.406], [-1.927, 1.927, -3.406], [-1.927, 5.781, -3.406], [-1.927, 9.634, -3.406], [-5.781, 5.781, -3.406], [1.927, 7.708, -2.044], [-1.927, 3.854, -2.044], [-1.927, 7.708, -2.044], [-5.781, 3.854, -2.044], [1.927, 3.854, -2.044], [-3.854, 7.708, -0.681], [0.0, 0.0, -0.681], [0.0, 3.854, -0.681], [0.0, 7.708, -0.681], [-3.854, 3.854, -0.681], [-3.854, 9.634, 0.681], [0.0, 1.927, 0.681], [0.0, 5.781, 0.681], [0.0, 9.634, 0.681], [-3.854, 5.781, 0.681], [-1.927, 5.781, 2.044], [-1.927, 9.634, 2.044], [-5.781, 5.781, 2.044], [1.927, 5.781, 2.044], [-1.927, 1.927, 2.044], [-1.927, 7.708, 3.406], [-5.781, 3.854, 3.406], [1.927, 3.854, 3.406], [1.927, 7.708, 3.406], [-1.927, 3.854, 3.406], [0.0, 3.854, 4.769], [0.0, 7.708, 4.769], [-3.854, 3.854, 4.769], [-3.854, 7.708, 4.769], [-3.854, 11.561, 4.769], [-0.019, 5.79, 6.138], [0.018, 9.623, 6.138], [-3.821, 5.778, 6.132], [-3.854, 9.634, 6.123], [-0.034, 1.928, 6.132], [-5.782, 5.776, 7.425], [-1.921, 9.536, 7.477], [1.92, 5.871, 7.477], [-1.938, 1.951, 7.562], [-1.919, 5.75, 7.561], [1.896, 3.899, 8.71], [-5.752, 3.799, 8.712], [-1.932, 7.651, 8.943], [1.927, 7.755, 8.943], [-1.929, 3.85, 9.004], [-3.982, 7.72, 10.154], [-7.586, 3.829, 10.153], [0.12, 3.9, 10.245], [-3.977, 3.796, 10.25], [-0.003, 7.7, 10.382], [0.797, 1.914, 11.434], [-4.664, 5.78, 11.44], [-3.85, 9.626, 11.475], [0.197, 5.739, 11.77], [-0.192, 9.659, 11.773], [-2.373, 9.183, 13.382], [2.375, 6.233, 13.374], [-2.431, 2.529, 13.565], [1.115, 3.714, 13.584], [-1.416, 5.171, 13.568], [-4.962, 3.991, 13.585], [-3.823, 6.621, 13.623], [-0.024, 1.086, 13.629], [-0.0, 7.705, 13.671], [-4.53, 8.392, 15.636], [-1.953, 7.161, 15.664], [-3.179, 10.876, 15.638], [1.953, 8.248, 15.662], [-0.604, 9.684, 15.663], [0.607, 5.737, 15.661], [-5.777, 5.785, 15.685], [-0.686, 3.165, 15.687], [-3.162, 4.543, 15.689], [-0.003, 7.709, 17.723], [2.569, 6.397, 17.759], [-2.568, 9.018, 17.755], [-1.288, 5.156, 17.759], [1.264, 3.849, 17.74], [-3.848, 6.456, 17.747], [-2.558, 2.554, 17.754], [-0.0, 1.256, 17.743], [-5.122, 3.87, 17.733], [0.636, 5.799, 19.839], [-4.499, 8.346, 19.838], [-1.927, 7.081, 19.832], [-0.641, 3.203, 19.833], [-5.778, 5.791, 19.829], [-3.217, 4.502, 19.826], [1.924, 8.341, 19.825], [-3.205, 10.934, 19.829], [-0.634, 9.642, 19.822], [1.291, 3.882, 21.901], [-3.852, 6.434, 21.92], [-1.299, 5.133, 21.896], [0.005, 1.275, 21.922], [-5.15, 3.848, 21.914], [-2.571, 2.571, 21.912], [2.581, 6.439, 21.916], [-2.562, 9.02, 21.912], [-0.009, 7.738, 21.925]]}}, {"contact_face": "(110)", "contact_strains_percent": [5.0, -1.1], "area_angstrom2": 74.3, "formula": "Ag55Ga38P40", "electron_barrier_eV": 1.44, "hole_barrier_eV": 0.79, "interface_energy_J_per_m2": 1.11, "k_mesh": [4, 4, 1], "largest_force_eV_per_angstrom": 0.028, "relaxation_settled": true, "thickest_mixed_layer_angstrom": 0.1, "contact_atoms": 55, "contact_atoms_over_3.6_angstrom_from_the_semiconductors": 32, "structure_from_the_learned_potential": {"lattice_angstrom": [[3.854, 7.707, 0.0], [-7.707, 3.854, 0.0], [-0.11, 2.05, 34.364]], "species": ["Ag", "Ag", "Ag", "Ag", "Ag", "Ag", "Ag", "Ag", "Ag", "Ag", "Ag", "Ag", "Ag", "Ag", "Ag", "Ag", "Ag", "Ag", "P", "P", "P", "P", "P", "Ga", "Ga", "Ga", "Ga", "Ga", "P", "P", "P", "P", "P", "Ga", "Ga", "Ga", "Ga", "Ga", "P", "P", "P", "P", "P", "Ga", "Ga", "Ga", "Ga", "Ga", "P", "P", "P", "P", "P", "Ga", "Ga", "Ga", "Ga", "Ga", "P", "P", "P", "P", "P", "Ga", "Ga", "Ga", "Ga", "Ga", "P", "P", "P", "P", "P", "Ga", "Ga", "Ga", "Ga", "Ga", "P", "P", "P", "P", "P", "Ga", "Ga", "Ga", "Ga", "Ga", "P", "P", "P", "P", "P", "Ag", "Ga", "Ga", "Ga", "Ag", "Ag", "Ag", "Ag", "Ag", "Ag", "Ag", "Ag", "Ag", "Ag", "Ag", "Ag", "Ag", "Ag", "Ag", "Ag", "Ag", "Ag", "Ag", "Ag", "Ag", "Ag", "Ag", "Ag", "Ag", "Ag", "Ag", "Ag", "Ag", "Ag", "Ag", "Ag", "Ag", "Ag", "Ag", "Ag"], "cartesian_positions_angstrom": [[2.24, 5.082, -14.543], [-2.261, 2.629, -14.537], [-0.322, 6.419, -14.497], [-2.88, 7.697, -14.451], [0.302, 1.293, -14.5], [-4.851, 3.865, -14.452], [1.92, 7.71, -13.229], [-3.231, 10.214, -13.114], [-0.641, 9.05, -13.108], [-0.008, 3.859, -13.124], [-5.187, 6.348, -13.01], [-2.542, 5.216, -13.004], [2.008, 5.204, -11.764], [-2.011, 2.504, -11.761], [-0.416, 6.776, -11.619], [0.41, 0.921, -11.617], [-3.145, 7.864, -11.532], [-4.571, 3.687, -11.532], [-3.855, 5.775, -10.38], [-0.048, 9.128, -10.359], [-3.806, 10.131, -10.359], [-0.04, 2.734, -9.998], [0.044, 4.964, -9.997], [-1.924, 9.636, -8.973], [-5.679, 5.899, -8.869], [-2.029, 5.662, -8.871], [-2.055, 1.952, -8.841], [2.053, 5.748, -8.84], [-5.785, 3.879, -7.577], [-1.92, 7.681, -7.578], [1.928, 7.704, -7.528], [-5.676, 7.732, -7.408], [-2.028, 3.824, -7.413], [-0.009, 7.708, -6.162], [-3.934, 3.863, -6.102], [-3.768, 7.699, -6.102], [0.013, 0.001, -6.162], [0.001, 3.854, -6.141], [-3.854, 1.927, -4.769], [-3.854, 5.781, -4.769], [-3.854, 9.634, -4.769], [0.0, 1.927, -4.769], [0.0, 5.781, -4.769], [1.927, 5.781, -3.406], [-1.927, 1.927, -3.406], [-1.927, 5.781, -3.406], [-1.927, 9.634, -3.406], [-5.781, 5.781, -3.406], [1.927, 7.708, -2.044], [-1.927, 3.854, -2.044], [-1.927, 7.708, -2.044], [-5.781, 3.854, -2.044], [1.927, 3.854, -2.044], [-3.854, 7.708, -0.681], [0.0, 0.0, -0.681], [0.0, 3.854, -0.681], [0.0, 7.708, -0.681], [-3.854, 3.854, -0.681], [-3.854, 9.634, 0.681], [0.0, 1.927, 0.681], [0.0, 5.781, 0.681], [0.0, 9.634, 0.681], [-3.854, 5.781, 0.681], [-1.927, 5.781, 2.044], [-1.927, 9.634, 2.044], [-5.781, 5.781, 2.044], [1.927, 5.781, 2.044], [-1.927, 1.927, 2.044], [-1.927, 7.708, 3.406], [-5.781, 3.854, 3.406], [1.927, 3.854, 3.406], [1.927, 7.708, 3.406], [-1.927, 3.854, 3.406], [0.0, 3.854, 4.769], [0.0, 7.708, 4.769], [-3.854, 3.854, 4.769], [-3.854, 7.708, 4.769], [-3.854, 11.561, 4.769], [0.002, 5.777, 6.153], [0.008, 9.635, 6.129], [-3.834, 5.792, 6.121], [-3.869, 9.618, 6.114], [-0.018, 1.93, 6.138], [-1.944, 9.558, 7.444], [-5.762, 5.865, 7.446], [-1.942, 1.926, 7.543], [1.951, 5.798, 7.53], [-1.939, 5.753, 7.538], [-5.786, 3.857, 8.706], [1.898, 7.724, 8.937], [-1.833, 7.715, 8.935], [1.832, 3.849, 8.95], [-1.916, 3.823, 8.98], [-0.018, 5.889, 9.959], [0.104, 0.502, 10.056], [-3.846, 7.753, 10.093], [-3.999, 3.398, 10.106], [0.096, 3.144, 10.796], [-0.383, 8.545, 11.002], [-4.994, 5.79, 11.393], [-2.252, 4.799, 11.413], [-2.96, 9.81, 11.45], [2.068, 7.08, 11.445], [-2.044, 2.067, 12.587], [-5.278, 8.405, 12.645], [-2.696, 7.236, 12.699], [-7.221, 4.662, 12.692], [-4.572, 3.298, 12.714], [-0.103, 5.918, 12.788], [0.187, 3.33, 14.006], [-0.428, 8.485, 14.049], [-4.95, 5.89, 14.202], [-2.368, 4.639, 14.184], [2.138, 7.178, 14.189], [-3.002, 9.771, 14.228], [-2.677, 7.202, 15.584], [-4.614, 3.332, 15.582], [-5.273, 8.455, 15.557], [-7.184, 4.631, 15.57], [-0.119, 5.904, 15.591], [-2.044, 2.056, 15.49], [-4.928, 5.906, 17.036], [-3.022, 9.758, 17.045], [0.2, 3.331, 16.955], [2.132, 7.188, 16.994], [-2.371, 4.622, 16.998], [-0.439, 8.482, 16.968], [-7.188, 4.622, 18.431], [-5.261, 8.454, 18.45], [-2.046, 2.053, 18.347], [-0.121, 5.905, 18.402], [-4.615, 3.338, 18.438], [-2.69, 7.208, 18.463]]}, "structure_relaxed_in_r2scan": {"lattice_angstrom": [[3.854, 7.707, 0.0], [-7.707, 3.854, 0.0], [-0.11, 2.053, 34.319]], "species": ["Ag", "Ag", "Ag", "Ag", "Ag", "Ag", "Ag", "Ag", "Ag", "Ag", "Ag", "Ag", "Ag", "Ag", "Ag", "Ag", "Ag", "Ag", "P", "P", "P", "P", "P", "Ga", "Ga", "Ga", "Ga", "Ga", "P", "P", "P", "P", "P", "Ga", "Ga", "Ga", "Ga", "Ga", "P", "P", "P", "P", "P", "Ga", "Ga", "Ga", "Ga", "Ga", "P", "P", "P", "P", "P", "Ga", "Ga", "Ga", "Ga", "Ga", "P", "P", "P", "P", "P", "Ga", "Ga", "Ga", "Ga", "Ga", "P", "P", "P", "P", "P", "Ga", "Ga", "Ga", "Ga", "Ga", "P", "P", "P", "P", "P", "Ga", "Ga", "Ga", "Ga", "Ga", "P", "P", "P", "P", "P", "Ag", "Ga", "Ga", "Ga", "Ag", "Ag", "Ag", "Ag", "Ag", "Ag", "Ag", "Ag", "Ag", "Ag", "Ag", "Ag", "Ag", "Ag", "Ag", "Ag", "Ag", "Ag", "Ag", "Ag", "Ag", "Ag", "Ag", "Ag", "Ag", "Ag", "Ag", "Ag", "Ag", "Ag", "Ag", "Ag", "Ag", "Ag", "Ag", "Ag"], "cartesian_positions_angstrom": [[2.244, 5.083, -14.56], [-2.262, 2.627, -14.552], [-0.322, 6.425, -14.485], [-2.87, 7.691, -14.434], [0.304, 1.287, -14.489], [-4.856, 3.87, -14.438], [1.919, 7.707, -13.241], [-3.233, 10.2, -13.098], [-0.637, 9.067, -13.088], [-0.006, 3.856, -13.131], [-5.181, 6.357, -13.018], [-2.544, 5.207, -13.008], [2.013, 5.203, -11.8], [-2.017, 2.503, -11.796], [-0.421, 6.779, -11.628], [0.413, 0.922, -11.627], [-3.147, 7.845, -11.526], [-4.566, 3.716, -11.524], [-3.852, 5.78, -10.351], [-0.048, 9.139, -10.356], [-3.806, 10.127, -10.357], [-0.038, 2.735, -9.997], [0.04, 4.97, -9.997], [-1.926, 9.635, -8.972], [-5.687, 5.899, -8.858], [-2.019, 5.661, -8.858], [-2.052, 1.952, -8.845], [2.052, 5.755, -8.846], [-5.788, 3.877, -7.572], [-1.918, 7.684, -7.572], [1.928, 7.707, -7.525], [-5.684, 7.739, -7.409], [-2.022, 3.822, -7.408], [-0.009, 7.709, -6.161], [-3.936, 3.861, -6.102], [-3.77, 7.7, -6.103], [0.01, -0.002, -6.16], [0.001, 3.854, -6.138], [-3.854, 1.927, -4.769], [-3.854, 5.781, -4.769], [-3.854, 9.634, -4.769], [0.0, 1.927, -4.769], [0.0, 5.781, -4.769], [1.927, 5.781, -3.406], [-1.927, 1.927, -3.406], [-1.927, 5.781, -3.406], [-1.927, 9.634, -3.406], [-5.781, 5.781, -3.406], [1.927, 7.708, -2.044], [-1.927, 3.854, -2.044], [-1.927, 7.708, -2.044], [-5.781, 3.854, -2.044], [1.927, 3.854, -2.044], [-3.854, 7.708, -0.681], [0.0, 0.0, -0.681], [0.0, 3.854, -0.681], [0.0, 7.708, -0.681], [-3.854, 3.854, -0.681], [-3.854, 9.634, 0.681], [0.0, 1.927, 0.681], [0.0, 5.781, 0.681], [0.0, 9.634, 0.681], [-3.854, 5.781, 0.681], [-1.927, 5.781, 2.044], [-1.927, 9.634, 2.044], [-5.781, 5.781, 2.044], [1.927, 5.781, 2.044], [-1.927, 1.927, 2.044], [-1.927, 7.708, 3.406], [-5.781, 3.854, 3.406], [1.927, 3.854, 3.406], [1.927, 7.708, 3.406], [-1.927, 3.854, 3.406], [0.0, 3.854, 4.769], [0.0, 7.708, 4.769], [-3.854, 3.854, 4.769], [-3.854, 7.708, 4.769], [-3.854, 11.561, 4.769], [0.0, 5.778, 6.155], [0.01, 9.636, 6.137], [-3.835, 5.791, 6.12], [-3.862, 9.619, 6.111], [-0.017, 1.93, 6.146], [-1.944, 9.562, 7.454], [-5.76, 5.863, 7.457], [-1.94, 1.922, 7.552], [1.96, 5.791, 7.52], [-1.946, 5.752, 7.54], [-5.783, 3.857, 8.734], [1.923, 7.701, 8.919], [-1.835, 7.711, 8.934], [1.839, 3.861, 8.939], [-1.922, 3.832, 8.969], [-0.018, 5.9, 9.959], [0.092, 0.552, 10.056], [-3.846, 7.753, 10.1], [-3.977, 3.362, 10.108], [0.138, 3.163, 10.825], [-0.426, 8.541, 11.043], [-4.936, 5.761, 11.411], [-2.212, 4.769, 11.426], [-3.017, 9.836, 11.46], [2.034, 7.109, 11.445], [-2.043, 2.074, 12.584], [-5.293, 8.402, 12.618], [-2.702, 7.237, 12.68], [-7.217, 4.682, 12.692], [-4.581, 3.278, 12.721], [-0.106, 5.925, 12.804], [0.186, 3.348, 13.988], [-0.432, 8.467, 14.035], [-4.952, 5.899, 14.206], [-2.369, 4.634, 14.182], [2.137, 7.187, 14.179], [-3.006, 9.773, 14.232], [-2.675, 7.203, 15.57], [-4.628, 3.327, 15.586], [-5.277, 8.462, 15.542], [-7.173, 4.643, 15.571], [-0.12, 5.906, 15.595], [-2.043, 2.058, 15.479], [-4.927, 5.921, 17.027], [-3.021, 9.748, 17.04], [0.203, 3.337, 16.935], [2.137, 7.194, 16.961], [-2.378, 4.619, 16.968], [-0.44, 8.48, 16.951], [-7.182, 4.628, 18.418], [-5.257, 8.464, 18.435], [-2.044, 2.055, 18.31], [-0.121, 5.907, 18.385], [-4.618, 3.337, 18.428], [-2.69, 7.202, 18.446]]}}, {"contact_face": "(110)", "contact_strains_percent": [-0.4, -6.1], "area_angstrom2": 89.1, "formula": "Ag71Ga55P54", "electron_barrier_eV": 1.51, "hole_barrier_eV": 0.72, "interface_energy_J_per_m2": 0.95, "k_mesh": [4, 2, 1], "largest_force_eV_per_angstrom": 0.037, "relaxation_settled": true, "thickest_mixed_layer_angstrom": 0.1, "contact_atoms": 71, "contact_atoms_over_3.6_angstrom_from_the_semiconductors": 39, "structure_from_the_learned_potential": {"lattice_angstrom": [[7.707, 0.0, 0.0], [0.0, 11.561, 0.0], [0.003, 4.428, 38.365]], "species": ["Ag", "Ag", "Ag", "Ag", "Ag", "Ag", "Ag", "Ag", "Ag", "Ag", "Ag", "Ag", "Ag", "Ag", "Ag", "Ag", "Ag", "Ag", "Ag", "Ag", "Ag", "Ag", "Ag", "Ag", "Ga", "Ga", "Ga", "Ga", "Ga", "Ga", "P", "P", "P", "P", "P", "P", "Ga", "Ga", "Ga", "Ga", "Ga", "Ga", "P", "P", "P", "P", "P", "P", "Ga", "Ga", "Ga", "Ga", "Ga", "Ga", "P", "P", "P", "P", "P", "P", "Ga", "Ga", "Ga", "Ga", "Ga", "Ga", "P", "P", "P", "P", "P", "P", "Ga", "Ga", "Ga", "Ga", "Ga", "Ga", "P", "P", "P", "P", "P", "P", "Ga", "Ga", "Ga", "Ga", "Ga", "Ga", "P", "P", "P", "P", "P", "P", "Ga", "Ga", "Ga", "Ga", "Ga", "Ga", "P", "P", "P", "P", "P", "P", "Ga", "Ga", "Ga", "Ga", "Ga", "Ga", "P", "P", "P", "P", "P", "P", "Ga", "Ga", "Ga", "Ga", "Ga", "Ga", "P", "P", "P", "P", "P", "P", "Ga", "Ag", "Ag", "Ag", "Ag", "Ag", "Ag", "Ag", "Ag", "Ag", "Ag", "Ag", "Ag", "Ag", "Ag", "Ag", "Ag", "Ag", "Ag", "Ag", "Ag", "Ag", "Ag", "Ag", "Ag", "Ag", "Ag", "Ag", "Ag", "Ag", "Ag", "Ag", "Ag", "Ag", "Ag", "Ag", "Ag", "Ag", "Ag", "Ag", "Ag", "Ag", "Ag", "Ag", "Ag", "Ag", "Ag", "Ag"], "cartesian_positions_angstrom": [[1.922, 0.158, -16.26], [5.776, 0.158, -16.26], [1.922, 3.059, -16.219], [5.776, 3.059, -16.216], [1.921, 8.821, -16.185], [5.776, 8.821, -16.184], [1.922, 5.944, -16.154], [5.776, 5.944, -16.151], [-0.004, 1.613, -14.726], [3.849, 1.613, -14.727], [3.849, 10.258, -14.696], [-0.004, 10.258, -14.695], [-0.003, 4.52, -14.617], [3.847, 4.52, -14.617], [3.846, 7.368, -14.583], [-0.004, 7.368, -14.581], [5.774, 0.157, -13.282], [1.921, 0.157, -13.28], [5.776, 3.058, -13.201], [1.922, 3.057, -13.198], [5.774, 8.83, -13.114], [1.922, 8.831, -13.111], [5.775, 5.936, -12.953], [1.922, 5.935, -12.948], [-0.006, 7.681, -11.667], [3.85, 7.681, -11.666], [3.849, 3.875, -11.646], [-0.008, 3.875, -11.646], [-0.009, 11.557, -11.609], [3.846, 11.557, -11.608], [0.002, 9.614, -10.243], [3.856, 9.615, -10.242], [0.002, 5.781, -10.23], [3.856, 5.78, -10.23], [3.856, 1.936, -10.232], [0.002, 1.936, -10.232], [5.783, 1.933, -8.86], [1.929, 1.933, -8.86], [5.784, 9.625, -8.86], [1.929, 9.625, -8.86], [1.929, 5.783, -8.838], [5.783, 5.783, -8.838], [5.781, -0.002, -7.506], [1.928, -0.002, -7.506], [1.928, 3.852, -7.491], [5.781, 3.852, -7.491], [1.928, 7.709, -7.488], [5.781, 7.709, -7.488], [3.855, 0.0, -6.134], [3.855, 3.855, -6.124], [3.855, 7.708, -6.122], [0.001, 0.0, -6.134], [0.001, 3.855, -6.124], [0.001, 7.708, -6.122], [3.854, 1.927, -4.769], [3.854, 5.781, -4.769], [3.854, 9.634, -4.769], [0.0, 1.927, -4.769], [0.0, 5.781, -4.769], [0.0, 9.634, -4.769], [5.781, 9.634, -3.406], [5.781, 1.927, -3.406], [5.781, 5.781, -3.406], [1.927, 9.634, -3.406], [1.927, 1.927, -3.406], [1.927, 5.781, -3.406], [5.781, 0.0, -2.044], [5.781, 3.854, -2.044], [5.781, 7.708, -2.044], [1.927, 0.0, -2.044], [1.927, 3.854, -2.044], [1.927, 7.708, -2.044], [0.0, 7.708, -0.681], [0.0, 0.0, -0.681], [0.0, 3.854, -0.681], [3.854, 7.708, -0.681], [3.854, 0.0, -0.681], [3.854, 3.854, -0.681], [0.0, 9.634, 0.681], [0.0, 1.927, 0.681], [0.0, 5.781, 0.681], [3.854, 9.634, 0.681], [3.854, 1.927, 0.681], [3.854, 5.781, 0.681], [1.927, 5.781, 2.044], [1.927, 9.634, 2.044], [1.927, 1.927, 2.044], [5.781, 5.781, 2.044], [5.781, 9.634, 2.044], [5.781, 1.927, 2.044], [1.927, 7.708, 3.406], [1.927, 0.0, 3.406], [1.927, 3.854, 3.406], [5.781, 7.708, 3.406], [5.781, 0.0, 3.406], [5.781, 3.854, 3.406], [3.854, 3.854, 4.769], [3.854, 7.708, 4.769], [3.854, 0.0, 4.769], [7.708, 3.854, 4.769], [7.708, 7.708, 4.769], [7.708, 0.0, 4.769], [3.855, 5.78, 6.128], [3.854, 9.629, 6.126], [3.853, 1.93, 6.13], [7.704, 5.78, 6.128], [7.705, 9.629, 6.126], [7.705, 1.93, 6.13], [1.926, 5.782, 7.489], [1.926, 9.631, 7.489], [5.78, 9.631, 7.494], [1.926, 1.932, 7.498], [5.78, 1.934, 7.502], [5.78, 5.775, 7.502], [1.926, 11.553, 8.838], [5.78, 11.558, 8.844], [1.925, 3.868, 8.856], [1.926, 7.702, 8.857], [5.78, 7.701, 8.861], [5.778, 3.858, 8.877], [3.852, 11.536, 10.205], [0.001, 11.536, 10.205], [0.002, 7.701, 10.238], [3.852, 7.701, 10.239], [0.011, 3.877, 10.243], [3.84, 3.876, 10.244], [3.848, 1.907, 11.576], [7.706, 1.908, 11.575], [7.704, 9.633, 11.624], [3.854, 9.634, 11.624], [7.702, 5.794, 11.693], [3.851, 5.794, 11.693], [1.922, 1.719, 12.887], [1.918, 7.479, 12.891], [5.774, 7.459, 12.903], [1.922, 4.643, 12.97], [5.777, 4.618, 12.982], [1.924, 10.347, 12.994], [5.779, 10.326, 13.018], [5.778, 1.727, 13.054], [3.795, 0.261, 14.505], [0.05, 0.261, 14.506], [3.781, 3.152, 14.502], [0.063, 3.152, 14.503], [3.84, 8.916, 14.525], [0.005, 8.916, 14.526], [3.845, 6.056, 14.53], [-0.0, 6.057, 14.532], [5.777, 1.697, 16.0], [5.776, 4.559, 16.001], [5.776, 10.404, 16.016], [5.776, 7.497, 16.017], [1.924, 7.495, 16.037], [1.924, 10.37, 16.08], [1.924, 1.695, 16.063], [1.924, 4.598, 16.064], [7.69, 3.133, 17.569], [3.865, 3.133, 17.57], [7.685, 6.039, 17.546], [3.87, 6.039, 17.547], [7.686, 8.937, 17.572], [3.869, 8.937, 17.573], [7.69, 0.259, 17.587], [3.865, 0.259, 17.588], [5.778, 4.588, 19.082], [1.924, 4.592, 19.074], [5.778, 7.489, 19.1], [1.924, 7.49, 19.082], [5.778, 10.374, 19.122], [1.924, 10.37, 19.115], [5.778, 1.691, 19.114], [1.924, 1.69, 19.104], [3.849, 6.04, 20.595], [7.708, 6.04, 20.595], [3.85, 8.933, 20.649], [7.707, 8.932, 20.649], [3.85, 0.249, 20.667], [7.707, 0.248, 20.667], [3.849, 3.136, 20.614], [7.708, 3.136, 20.614]]}, "structure_relaxed_in_r2scan": {"lattice_angstrom": [[7.707, 0.0, 0.0], [0.0, 11.561, 0.0], [0.001, 4.431, 38.353]], "species": ["Ag", "Ag", "Ag", "Ag", "Ag", "Ag", "Ag", "Ag", "Ag", "Ag", "Ag", "Ag", "Ag", "Ag", "Ag", "Ag", "Ag", "Ag", "Ag", "Ag", "Ag", "Ag", "Ag", "Ag", "Ga", "Ga", "Ga", "Ga", "Ga", "Ga", "P", "P", "P", "P", "P", "P", "Ga", "Ga", "Ga", "Ga", "Ga", "Ga", "P", "P", "P", "P", "P", "P", "Ga", "Ga", "Ga", "Ga", "Ga", "Ga", "P", "P", "P", "P", "P", "P", "Ga", "Ga", "Ga", "Ga", "Ga", "Ga", "P", "P", "P", "P", "P", "P", "Ga", "Ga", "Ga", "Ga", "Ga", "Ga", "P", "P", "P", "P", "P", "P", "Ga", "Ga", "Ga", "Ga", "Ga", "Ga", "P", "P", "P", "P", "P", "P", "Ga", "Ga", "Ga", "Ga", "Ga", "Ga", "P", "P", "P", "P", "P", "P", "Ga", "Ga", "Ga", "Ga", "Ga", "Ga", "P", "P", "P", "P", "P", "P", "Ga", "Ga", "Ga", "Ga", "Ga", "Ga", "P", "P", "P", "P", "P", "P", "Ga", "Ag", "Ag", "Ag", "Ag", "Ag", "Ag", "Ag", "Ag", "Ag", "Ag", "Ag", "Ag", "Ag", "Ag", "Ag", "Ag", "Ag", "Ag", "Ag", "Ag", "Ag", "Ag", "Ag", "Ag", "Ag", "Ag", "Ag", "Ag", "Ag", "Ag", "Ag", "Ag", "Ag", "Ag", "Ag", "Ag", "Ag", "Ag", "Ag", "Ag", "Ag", "Ag", "Ag", "Ag", "Ag", "Ag", "Ag"], "cartesian_positions_angstrom": [[1.922, 0.162, -16.258], [5.776, 0.16, -16.252], [1.922, 3.058, -16.21], [5.776, 3.056, -16.221], [1.922, 8.828, -16.201], [5.776, 8.823, -16.192], [1.922, 5.938, -16.158], [5.776, 5.94, -16.157], [-0.003, 1.619, -14.702], [3.849, 1.619, -14.702], [3.848, 10.252, -14.684], [-0.002, 10.252, -14.683], [-0.006, 4.526, -14.594], [3.852, 4.526, -14.594], [3.844, 7.368, -14.577], [0.002, 7.368, -14.577], [5.777, 0.144, -13.292], [1.924, 0.151, -13.284], [5.777, 3.076, -13.18], [1.924, 3.076, -13.194], [5.777, 8.802, -13.122], [1.923, 8.811, -13.107], [5.776, 5.949, -12.925], [1.923, 5.947, -12.917], [-0.009, 7.685, -11.687], [3.857, 7.685, -11.687], [3.84, 3.884, -11.658], [0.009, 3.884, -11.658], [-0.008, 11.565, -11.626], [3.857, 11.565, -11.626], [-0.001, 9.615, -10.257], [3.852, 9.614, -10.258], [-0.004, 5.79, -10.245], [3.852, 5.79, -10.245], [3.851, 1.946, -10.241], [0.0, 1.946, -10.241], [5.78, 1.931, -8.87], [1.926, 1.932, -8.868], [5.779, 9.628, -8.875], [1.926, 9.63, -8.875], [1.925, 5.783, -8.85], [5.778, 5.784, -8.847], [5.78, -0.002, -7.507], [1.926, -0.0, -7.506], [1.926, 3.854, -7.493], [5.78, 3.853, -7.495], [1.926, 7.712, -7.495], [5.78, 7.713, -7.493], [3.854, -0.001, -6.138], [3.853, 3.855, -6.13], [3.852, 7.707, -6.13], [-0.0, -0.001, -6.138], [-0.001, 3.855, -6.13], [0.0, 7.707, -6.13], [3.854, 1.927, -4.769], [3.854, 5.781, -4.769], [3.854, 9.634, -4.769], [0.0, 1.927, -4.769], [0.0, 5.781, -4.769], [0.0, 9.634, -4.769], [5.781, 9.634, -3.406], [5.781, 1.927, -3.406], [5.781, 5.781, -3.406], [1.927, 9.634, -3.406], [1.927, 1.927, -3.406], [1.927, 5.781, -3.406], [5.781, 0.0, -2.044], [5.781, 3.854, -2.044], [5.781, 7.708, -2.044], [1.927, 0.0, -2.044], [1.927, 3.854, -2.044], [1.927, 7.708, -2.044], [0.0, 7.708, -0.681], [0.0, 0.0, -0.681], [0.0, 3.854, -0.681], [3.854, 7.708, -0.681], [3.854, 0.0, -0.681], [3.854, 3.854, -0.681], [0.0, 9.634, 0.681], [0.0, 1.927, 0.681], [0.0, 5.781, 0.681], [3.854, 9.634, 0.681], [3.854, 1.927, 0.681], [3.854, 5.781, 0.681], [1.927, 5.781, 2.044], [1.927, 9.634, 2.044], [1.927, 1.927, 2.044], [5.781, 5.781, 2.044], [5.781, 9.634, 2.044], [5.781, 1.927, 2.044], [1.927, 7.708, 3.406], [1.927, 0.0, 3.406], [1.927, 3.854, 3.406], [5.781, 7.708, 3.406], [5.781, 0.0, 3.406], [5.781, 3.854, 3.406], [3.854, 3.854, 4.769], [3.854, 7.708, 4.769], [3.854, 0.0, 4.769], [7.708, 3.854, 4.769], [7.708, 7.708, 4.769], [7.708, 0.0, 4.769], [3.855, 5.779, 6.132], [3.853, 9.632, 6.128], [3.853, 1.93, 6.139], [7.704, 5.779, 6.132], [7.706, 9.632, 6.128], [7.706, 1.93, 6.139], [1.925, 5.781, 7.492], [1.925, 9.628, 7.489], [5.779, 9.631, 7.493], [1.925, 1.932, 7.508], [5.779, 1.935, 7.511], [5.779, 5.772, 7.504], [1.924, 11.55, 8.848], [5.778, 11.556, 8.855], [1.924, 3.87, 8.869], [1.924, 7.704, 8.854], [5.778, 7.704, 8.855], [5.777, 3.858, 8.893], [3.849, 11.536, 10.218], [-0.002, 11.535, 10.218], [-0.003, 7.69, 10.227], [3.85, 7.69, 10.227], [0.01, 3.884, 10.261], [3.838, 3.884, 10.262], [3.843, 1.908, 11.594], [7.71, 1.908, 11.594], [7.704, 9.61, 11.613], [3.848, 9.61, 11.613], [7.703, 5.811, 11.693], [3.849, 5.811, 11.693], [1.923, 1.727, 12.923], [1.922, 7.472, 12.865], [5.776, 7.468, 12.858], [1.922, 4.616, 12.984], [5.776, 4.62, 12.996], [1.922, 10.359, 12.99], [5.776, 10.328, 13.01], [5.776, 1.736, 13.082], [3.802, 0.254, 14.516], [0.043, 0.254, 14.516], [3.794, 3.165, 14.531], [0.05, 3.165, 14.532], [3.84, 8.906, 14.52], [0.005, 8.906, 14.52], [3.848, 6.059, 14.529], [-0.004, 6.06, 14.529], [5.776, 1.698, 16.022], [5.776, 4.566, 16.021], [5.776, 10.401, 16.014], [5.776, 7.498, 16.032], [1.922, 7.492, 16.046], [1.923, 10.367, 16.083], [1.923, 1.7, 16.062], [1.922, 4.601, 16.079], [7.69, 3.13, 17.576], [3.862, 3.13, 17.576], [7.688, 6.041, 17.545], [3.864, 6.041, 17.546], [7.686, 8.942, 17.566], [3.866, 8.942, 17.567], [7.69, 0.262, 17.586], [3.862, 0.262, 17.586], [5.776, 4.592, 19.084], [1.923, 4.593, 19.069], [5.776, 7.493, 19.097], [1.923, 7.498, 19.084], [5.776, 10.373, 19.119], [1.923, 10.374, 19.109], [5.777, 1.689, 19.129], [1.923, 1.691, 19.102], [3.844, 6.041, 20.6], [7.709, 6.041, 20.6], [3.845, 8.933, 20.657], [7.709, 8.933, 20.657], [3.846, 0.248, 20.673], [7.708, 0.248, 20.673], [3.848, 3.144, 20.617], [7.705, 3.145, 20.617]]}}], "notes_on_the_results": {"notes": ["in cell 2 the two interfaces together are rich in the semiconductor's anions, as the search could choose among a face's endings and add atoms; a real contact with fewer to draw on could have another barrier", "the search could add or remove atoms at the chemical potentials given, as if from a reservoir, and the interface energy includes what that gained; had the two crystals been their only source, with pure elements left over, the same cells would give 1.17 J/m², or less if those elements reacted in turn"]}, "run_times": ["structure search with the learned potential PET-MAD, 7 runs (80 to 180 atoms): 391 to 711 s each on 16 vCPUs (AMD EPYC, Intel Xeon).", "r²SCAN relaxation in our DFT code, 4 runs (133 to 180 atoms): 88 to 286 s each on 16 vCPUs (AMD EPYC, Intel Xeon).", "r²SCAN single point in our DFT code (168 atoms): 407 s on 60 vCPUs (AMD EPYC).", "r²SCAN single point in our DFT code, 3 runs (133 to 180 atoms): 219 to 268 s each on 16 vCPUs (AMD EPYC)."]}